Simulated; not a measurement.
{"fragment": "Al(CH3)3", "formula": "AlC3H9", "covered_by": "Cl*, 6 in the cell, or 5.9 a nm²", "face": "RhAl(110)", "about": "Part of a network of reactions for the thermal atomic layer deposition of RhAl on itself. The slab was cut from the crystal at rev-vdW-DF2's lattice (a = 2.990 Å), and is 6.4 Å thick, with its lowest 50% of atoms held and Al and Rh outermost. In rev-vdW-DF2 it had the lowest surface energy of 8 endings of 5 low-index faces that aren't polar, each in its smallest cell, at chemical potentials midway between those of the film's equilibria with its two neighbouring solids. In rev-vdW-DF2's tests of this slab with Cl, CO and an adatom, a finer k-mesh than the energies' moved an energy of adsorption by up to 0.04 eV (2.3%), a wider cell (where the site was the same) by 0.009 eV (0.5%), and more held layers by 0.06 eV (3.7%), where the percentages are of those energies' mean size.", "method": "Plane-wave PAW DFT in our DFT code. rev-vdW-DF2 made the structures and vibrations, from starts that learned potentials proposed, and r²SCAN+rVV10, optB88-vdW and RPBE are single points on those structures. optB88-vdW is close kin to rev-vdW-DF2, so their agreement shows little. RPBE has no dispersion, so it binds large fragments too weakly, to the slab and to each other. A star marks what is adsorbed. Energies are electronic, with no zero-point energy unless they say so. PET-MAD ran with D3 dispersion. The slab is Al32Rh32, with its lowest 32 atoms held, in a cell of 1.01 nm² by 25 Å, with a dipole correction. Its k-mesh is 2×2 shifted for structures and 3×3 for energies, which are extrapolated from a Gaussian smearing of 0.2 eV. Each energy had a search for lower electronic states. rev-vdW-DF2's also tested for a magnet, and the other methods have spin only where it found one. In a bond or a structure the slab's atoms are marked (s) and the layer's (l), and z is from the slab's highest atom under the layer alone. Atoms count as bonded within 1.22 times the sum of their covalent radii plus 0.1 Å, and hollows of different stacking aren't told apart. Wavenumbers are with the slab held still, so by the reduced mass the stretch of a bond to one of its atoms is too low, by up to about half where that atom is much the lighter. The layer is held still too, so the stretch of a heavy atom's bond to one of its light atoms can be several times too low. The layer's copies are spectators, and whatever the equation names is added to them. Every structure has that same count, which stay whole on the slab but are arranged anew, and its energy is taken against the layer alone, as its own search arranged it, which needn't be the lowest way. What is added can squeeze the spectators into the rest of a small cell, which can cost more than on a wide face at this coverage. Only a metal atom that is added, bare or in a complex, may bond to spectators, and not if one of its ligands is their like. Any other bond to one counts as another species, and so as another step. Whether such a layer would form, or last at a process's temperature, isn't tested here.", "the_layer_alone_in_rev-vdW-DF2": {"copies_by_their_bonds": {"Cl to 1 Al and 1 Rh": 4, "Cl to 1 Al and 2 Rh": 2}}, "known_errors": ["Against 9 binding energies of H, O and small molecules on Ru, Rh and Ir, derived from measurements, the mean absolute error was 0.33 eV (29% of the mean size) in rev-vdW-DF2, 0.49 (43%) in r²SCAN+rVV10, 0.33 (29%) in optB88-vdW and 0.29 (25%) in RPBE. In rev-vdW-DF2, all of them were too strong. RPBE's error is mostly that of NH₃ and two alkanes, which it binds too weakly or not at all. In rev-vdW-DF2, 7 differences between them of over 0.2 eV (0.61 on average) were 25% off, and 100% had the right sign. So rev-vdW-DF2 missed our pass mark (0.2 eV and 25%, with differences under 50% off and 85% right in sign). Trends between faces are barely tested. No measured case had a halogen, a precursor or a large ligand, or was on Mo or a compound.", "In all 26 whole reactions that were checked against tabulated enthalpies (of metal halides, carbonyls and RuO₄), all four methods put the way from the gaseous precursor to the film too far uphill, by a mean 1.6 to 1.9 eV a molecule (47% to 57% of the mean size). Their spread doesn't show this error, and how it's shared among the steps is unknown.", "That check is of clean faces. Among spectators only two values were checked, water's binding among O on Ru and CO's barrier to burning among O on Rh (with 0.44 of a layer, against the measured 0.5), and the mean absolute error was 0.18 eV (20% of the mean size) in rev-vdW-DF2, 0.33 (37%) in r²SCAN+rVV10, 0.18 (21%) in optB88-vdW and 0.27 (30%) in RPBE. These are too few for a pass.", "A lower arrangement may exist. A fragment that is no step's reactant has seldom had such a start.", "Of 161 random states and tops on covered faces, a search twice as long from another seed found one lower by over 0.1 eV for 29 (18%), by 1.12 eV at most, and only a higher one for 25. It found one for 1 of the 2 that had none.", "In 14 random cases with no spin in the narrower cells, VASP's r²SCAN+rVV10 gave the saddles' heights over their two ends within 0.008 eV of this program's on average (1.0% of their mean size), and 0.04 eV at worst."], "search": "The learned potential PET-MAD relaxed 56 starts, and then 32 changes to the lowest. The starts brought the free molecule down onto the layer or into a hole in it, or took its poses from the clean face, so a lower form may lie behind a barrier. Some were set aside, as it broke up (3 starts). Another learned potential relaxed the lowest again. DFT relaxed 6 of the proposed structures.", "reaction": "Al(CH3)3(g) → Al(CH3)3*", "its_energy_eV": {"covered": {"rev-vdW-DF2": -0.91, "r²SCAN+rVV10": -1.16, "optB88-vdW": -0.85, "RPBE": 0.85, "range": "2.01 eV, 213% of their mean size (0.31 eV without RPBE)", "signs": "differ, but only by RPBE's"}, "clean": {"rev-vdW-DF2": -1.47, "r²SCAN+rVV10": -1.67, "optB88-vdW": -1.43, "RPBE": -0.42}}, "rise_from_the_clean_face_eV": {"rev-vdW-DF2": 0.56, "r²SCAN+rVV10": 0.51, "optB88-vdW": 0.57, "RPBE": 1.27, "range": "0.76 eV, 104% of their mean size (0.06 eV without RPBE)", "signs": "agree"}, "entrance": "PET-MAD pressed the molecule through the layer onto the slab and lifted it off in several ways, and DFT relaxed only the highest point of the lowest one or two, with the height of its centre held and springs that keep its bonds from stretching far, which can raise it. A point whose layer then moved by over 0.8 Å is passed over, so the easiest way in may be lower. It lay 2.2 Å from the slab, and at -0.21 eV against the free molecule in rev-vdW-DF2. So no clear barrier over the gas was seen, but the potential may hide one further in. The layer moved by up to 0.5 Å in that relaxation, so a point further in may lie higher.", "in_rev-vdW-DF2": {"bonded": "Al to 2 Al and 2 Rh; C to 1 Al; C to 1 Rh", "bonded_on_the_clean_face": "Al to 2 Al and 2 Rh; C to 1 Rh", "bonds_to_the_slab_Å": {"Al1–Rh(s)": [2.59, 2.7], "Al1–Al(s)": [2.68, 3.14], "C6–Al(s)": [2.34], "C10–Rh(s)": [2.27]}, "own_bonds_Å": {"Al1–C2": 1.97, "Al1–C6": 2.09, "Al1–C10": 2.19}, "bader_charge_e": 0.28, "bader_charges_e": {"Al1": 2.15, "C2": -0.69, "C6": -0.89, "C10": -0.49}, "work_function_eV": {"the_layer_alone": 5.65, "with_it": 5.18}, "wavenumbers_cm-1": "117 135 150 155 166 171 177 216 240 267 283 322 396 464 522 624 638 667 682 701 745 1189 1198 1216 1374 1378 1392 1399 1408 1440 2835 2885 2933 2976 2994 3005 3017 3031 3039", "to_the_nearest_spectators_Å": ["H13–Cl(l) 2.64", "H8–Cl(l) 2.69", "H7–Cl(l) 2.69"], "structure_Å": "Al1 0.00 0.00 2.02; C2 -1.24 0.07 3.55; H3 -2.29 -0.10 3.25; H4 -0.98 -0.71 4.28; H5 -1.20 1.04 4.07; C6 1.67 -1.19 2.42; H7 2.68 -0.75 2.42; H8 1.77 -2.28 2.26; H9 1.32 -1.13 3.47; C10 0.95 1.97 2.12; H11 0.08 2.45 2.60; H12 1.42 1.27 2.86; H13 1.73 2.73 2.04; Al(s) 1.51 -1.09 0.09; Al(s) -1.97 1.37 -0.01; Rh(s) 0.62 1.43 -0.05; Rh(s) -1.18 -1.04 -0.18; Cl(l) 3.76 4.40 1.79; Cl(l) 3.08 -4.59 1.83; Cl(l) 4.41 1.24 1.85"}, "run_times": ["a search for a fragment's layers with the learned potential PET-MAD (80 atoms): 2,173 s on 16 vCPUs (AMD EPYC).", "anneals by molecular dynamics, and relaxations with a learned potential, and not DFT (70 atoms): 98 s on one shared H100.", "relaxations with a learned potential, and not DFT, 2 runs (70 to 83 atoms): 1 s each on one shared H100.", "rev-vdW-DF2 relaxation of a slab in our DFT code, 11 runs (70 to 83 atoms): 37 to 257 s each on 16 vCPUs (AMD EPYC, Intel Xeon).", "rev-vdW-DF2 single point on a slab in our DFT code, with a search for lower electronic states, 5 runs (70 to 83 atoms): 27 to 243 s each on 16 vCPUs (AMD EPYC, Intel Xeon).", "a search for a fragment's poses with the learned potential PET-MAD (77 atoms): 638 s on 16 vCPUs (Intel Xeon).", "a search for a fragment's poses among spectators with the learned potential PET-MAD (83 atoms): 645 s on 16 vCPUs (AMD EPYC).", "r²SCAN+rVV10 single point on a slab in our DFT code, with a search for lower electronic states, 3 runs (70 to 83 atoms): 138 to 234 s each on 16 vCPUs (Intel Xeon).", "optB88-vdW single point on a slab in our DFT code, with a search for lower electronic states, 3 runs (70 to 83 atoms): 39 to 75 s each on 16 vCPUs (AMD EPYC, Intel Xeon).", "RPBE single point on a slab in our DFT code, with a search for lower electronic states, 3 runs (70 to 83 atoms): 39 to 68 s each on 16 vCPUs (AMD EPYC, Intel Xeon).", "rev-vdW-DF2 force constants of an adsorbate by finite differences in our DFT code, 3 runs (83 atoms): 248 to 410 s each on 16 vCPUs (AMD EPYC, Intel Xeon).", "rev-vdW-DF2 relaxation with a molecule's height held in our DFT code, with the learned potential PET-MAD choosing the steps, 2 runs (83 atoms): 109 to 282 s each on 16 vCPUs (AMD EPYC, Intel Xeon)."]}